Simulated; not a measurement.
{"formula": "PaCBr", "space_group": "C2/m", "property": "band gap", "method": {"name": "HSE06, without phonons or spin–orbit coupling", "program": "dft", "known_error": "We have no test on such magnets, and in our tests on four magnetic dioxides of actinides HSE06 missed the measured gap by 0.3 eV on average."}, "notes": ["Whether the gap is direct is judged in the zone of the magnetic cell, which is twice as large as the crystal's primitive cell and folds its bands.", "HSE06 with spin–orbit coupling isn't set up here for magnets.", "Spin–orbit coupling, which is left out, splits a partly filled f shell, and may change this gap markedly.", "The remaining notes are on the crystal's structure and ground state.", "Few compounds of Pa have been made, so a missing competing phase is likelier than usual.", "A partly filled 5f shell has several states in r²SCAN, and a calculation can end in one that is up to 0.1 eV per atom above the lowest, with another gap and another ranking of the magnetic orders. In our tests, r²SCAN's volumes for metals with moments on uranium, plutonium or americium ran from 6% too small to 15% too large.", "The ground state's moments on protactinium are the spins alone, without the orbital moments that spin–orbit coupling brings. The real moments on protactinium, and their order, may be quite different, and in many such metals they vanish.", "DFT can miss strong correlation in the 5f bands of protactinium, so the real states at the Fermi level may be quite different.", "Without a U, r²SCAN+rVV10 can turn an insulating oxide or halide with moments into a metal."], "caution": "The crystal's structure or ground state is in some doubt; see the notes after the results.", "structure": {"cell": {"a": 7.278, "b": 3.628, "c": 9.844, "beta": 93.81}, "sites": [["Pa", "4i", 0.1474, 0, 0.1373], ["C", "4i", 0.4239, 0, 0.0421], ["Br", "4i", 0.1659, 0, 0.6588]], "relaxed_in": "r²SCAN+rVV10", "starting_structure": "a calculated one from the Alexandria database"}, "values": {"band_gap_eV": 0.58, "gap_type": "indirect", "least_direct_gap_eV": 0.71, "band_gap_with_spin_orbit_eV": null, "sizes_of_the_largest_moments_within_atomic_spheres_μB": {"Pa": 0.43}}, "ground_state": {"method": "r²SCAN+rVV10", "program": "dft", "energy_above_hull_meV_per_atom": 0, "band_gap_eV": 0.0, "band_gap_with_spin_orbit_eV": 0.0, "magnetic_order": "antiferromagnetic"}, "notes_on_the_results": {"notes": ["The structure was relaxed as a metal's, since r²SCAN+rVV10 leaves it no gap.", "The remaining notes are on the crystal's structure and ground state.", "DFT often gives a metal weak moments that the real one lacks, so this one's may not be real.", "Against the structure on which the magnetic orders were first compared, the lowest one's relaxation strains the crystal by up to 1.6%."]}, "run_times": {"this_property": ["HSE06 single point with band energies, 4 runs (12 atoms, 60 k-points, spin-polarised): from 11 min (bands at 1 k-point) to 34 min (bands at 5 k-points) on 16 vCPUs, summing to 1.7 h.", "PBEsol+U single point, 2 runs (12 atoms, 15 k-points, spin-polarised): 23 to 37 s each on 4 vCPUs (Intel Xeon).", "PBEsol+U search for the lowest filling of the orbitals (12 atoms, 15 k-points, spin-polarised, light settings): 3.1 min on 4 vCPUs (Intel Xeon).", "Together these used 28 vCPU-hours."]}}